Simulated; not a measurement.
{"material": "amorphous Sn₀.₈La₀.₂O₁.₉ on 4H-SiC", "family": "amorphous insulators on GaN and silicon carbide", "design": {"channel": "4H-SiC", "host": "Sn", "guest": "La", "share": 0.2, "nitrogen": 0}, "what": "one cell of amorphous Sn₀.₈La₀.₂O₁.₉", "formula": "La8Sn32O76", "method": "Quenched from the melt with the learned potential PET-MAD, which also gave the vibrations, and relaxed with its cell in r²SCAN (our DFT code). The gap with vibrations is from one snapshot, so its difference from the gap at rest is noisy. A gap is at Γ. It passes over one filled level for every 20 anions, and up to as many empty ones that are spread over fewer than ten atoms. The optical permittivity is from r²SCAN in VASP.", "check_against_measurements": {"summary": "Barriers for holes were compared with 18 photoemission values from three groups, mostly of simple oxides on GaN. A change of insulator within one group's values was 0.63 eV off, against 1.03 eV for predicting no change, but among the metal oxides alone it was hardly better than predicting no change. Barriers for electrons failed the same check (1.6 eV off, no better than no change), and oxynitrides, the interface's own dipole and the other properties are unchecked.", "properties": {"barrier for holes": {"bar": "missed, with an error in a change of 0.63 eV, where 0.5 was allowed and predicting no change gives 1.03", "least_change_taken_as_resolved": "0.65 eV"}}, "failed": {"barrier for electrons": "an error in a change of 1.63 eV, against a bar of 0.50 and 1.60 for predicting no change"}}, "known_limit": "Against 12 measured cases on GaN and SiC, ten of this method's conduction edges were within about 0.8 eV, as often high as low. MgO's was about 3 eV too low, and that of an oxide of Al and Ti 1.5 eV too high. So a change in the barrier for electrons between insulators was no better than predicting none.", "caveats": ["By our own rule, a cell is partly crystallised if its cations' strongest Bragg peak is over half a perfect crystal's. Glassy ones have 0.15 to 0.4 of it, and some lie between.", "The hybrid's gaps of these glasses can miss those of real films by about 2 eV either way. Silica's is 9.9 eV against a measured 8.9 (Afanas'ev and Stesmans, 2000), and MgO's barriers on GaN are 2.3 eV for holes and 0.1 for electrons, against a measured 1.2 and 2.8 (Supardan and colleagues, 2019)."], "quench_ps": 14.4, "partly_crystallised": false, "density_g_cm3": 6.149, "optical_permittivity_zz": 3.907, "gap_ev": {"r2scan": 2.022, "hse06": 3.006, "dielectric_dependent_pbe0": 3.794, "dielectric_dependent_pbe0_with_vibrations": 3.592}, "cations": {"La": {"anions_around": 7.625, "median_bond_angstrom": 2.535}, "Sn": {"anions_around": 5.688, "median_bond_angstrom": 2.066}}, "largest_force_left_ev_angstrom": 0.049, "structure_from_learned_potential": {"lattice_angstrom": [[11.833, 0.0, 0.0], [0.0, 11.833, 0.0], [0.0, 0.0, 11.833]], "sites_fractional": [["O", 0.4997, 0.7372, 0.6979], ["Sn", 0.8748, 0.8375, 0.0878], ["O", 0.6819, 0.1943, 0.2326], ["Sn", 0.8805, 0.3931, 0.1389], ["Sn", 0.0193, 0.9068, 0.3142], ["O", 0.8089, 0.4934, 0.26], ["O", 0.9974, 0.529, 0.1537], ["Sn", 0.7222, 0.9744, 0.8687], ["La", 0.0051, 0.5676, 0.9147], ["O", 0.7515, 0.3814, 0.8016], ["O", 0.0865, 0.1927, 0.6691], ["O", 0.7004, 0.7999, 0.7961], ["O", 0.1813, 0.2034, 0.3616], ["O", 0.6117, 0.8995, 0.2764], ["Sn", 0.0908, 0.1202, 0.4959], ["O", 0.3749, 0.02, 0.3693], ["O", 0.0092, 0.2798, 0.4809], ["Sn", 0.7585, 0.4821, 0.4254], ["O", 0.7358, 0.3035, 0.4289], ["O", 0.8826, 0.9477, 0.8131], ["O", 0.1915, 0.8262, 0.977], ["Sn", 0.1995, 0.7824, 0.1384], ["O", 0.0182, 0.7542, 0.1622], ["Sn", 0.4499, 0.877, 0.3022], ["O", 0.0377, 0.7481, 0.3758], ["O", 0.5106, 0.1888, 0.7298], ["Sn", 0.8554, 0.2612, 0.8668], ["La", 0.4734, 0.6223, 0.5219], ["O", 0.5723, 0.6853, 0.3506], ["Sn", 0.8231, 0.9391, 0.5424], ["O", 0.1211, 0.9657, 0.7838], ["La", 0.6725, 0.1979, 0.6107], ["Sn", 0.3997, 0.3157, 0.1074], ["O", 0.7518, 0.0835, 0.4677], ["O", 0.6214, 0.5496, 0.8001], ["Sn", 0.4491, 0.3318, 0.796], ["O", 0.0299, 0.327, 0.0796], ["O", 0.5584, 0.9574, 0.8227], ["O", 0.3996, 0.8079, 0.4485], ["O", 0.2366, 0.2907, 0.1146], ["Sn", 0.9414, 0.6339, 0.2822], ["O", 0.4034, 0.4874, 0.1155], ["Sn", 0.7133, 0.7839, 0.353], ["O", 0.365, 0.3712, 0.9395], ["Sn", 0.5824, 0.2902, 0.3366], ["O", 0.6588, 0.5371, 0.5571], ["Sn", 0.2767, 0.4507, 0.6504], ["Sn", 0.7519, 0.5143, 0.6931], ["O", 0.6303, 0.6279, 0.0033], ["O", 0.8006, 0.7325, 0.2058], ["O", 0.2664, 0.1025, 0.5496], ["O", 0.9108, 0.7485, 0.9483], ["Sn", 0.8235, 0.1679, 0.342], ["Sn", 0.2169, 0.9828, 0.9198], ["O", 0.9862, 0.3752, 0.8129], ["O", 0.6367, 0.3972, 0.1077], ["O", 0.2812, 0.3525, 0.4967], ["O", 0.2083, 0.4499, 0.2917], ["O", 0.0579, 0.7057, 0.7654], ["Sn", 0.3199, 0.5418, 0.9646], ["O", 0.7401, 0.9165, 0.0222], ["O", 0.5909, 0.4576, 0.3525], ["O", 0.2156, 0.6187, 0.0895], ["O", 0.9165, 0.2705, 0.2529], ["O", 0.4138, 0.678, 0.9209], ["O", 0.7139, 0.1431, 0.8971], ["O", 0.8517, 0.8863, 0.3832], ["O", 0.4921, 0.1801, 0.0713], ["O", 0.9614, 0.0309, 0.5845], ["Sn", 0.5685, 0.6995, 0.8578], ["Sn", 0.6772, 0.4699, 0.947], ["Sn", 0.4217, 0.0499, 0.7702], ["O", 0.8372, 0.4875, 0.9985], ["O", 0.1562, 0.0917, 0.0233], ["O", 0.1649, 0.9241, 0.2225], ["O", 0.4234, 0.2794, 0.2774], ["O", 0.3692, 0.7864, 0.1874], ["O", 0.8142, 0.6473, 0.4125], ["La", 0.2578, 0.7512, 0.7721], ["Sn", 0.648, 0.2271, 0.0474], ["Sn", 0.8993, 0.777, 0.7797], ["Sn", 0.9822, 0.3326, 0.6448], ["O", 0.3467, 0.9128, 0.8343], ["O", 0.1652, 0.4589, 0.9709], ["O", 0.5771, 0.3346, 0.913], ["O", 0.4524, 0.4471, 0.6714], ["O", 0.9743, 0.082, 0.3595], ["O", 0.8527, 0.4333, 0.5803], ["O", 0.262, 0.5515, 0.7998], ["O", 0.8598, 0.2087, 0.6989], ["O", 0.1042, 0.4513, 0.6034], ["O", 0.812, 0.2694, 0.0344], ["O", 0.2819, 0.5955, 0.5639], ["Sn", 0.1489, 0.4459, 0.1397], ["La", 0.073, 0.6767, 0.5534], ["La", 0.1653, 0.2662, 0.902], ["Sn", 0.344, 0.1996, 0.4235], ["O", 0.2848, 0.311, 0.7433], ["O", 0.0123, 0.5257, 0.4052], ["O", 0.1312, 0.9614, 0.4422], ["O", 0.4477, 0.9736, 0.6179], ["O", 0.8999, 0.8029, 0.6138], ["O", 0.9359, 0.9709, 0.1727], ["O", 0.6742, 0.8391, 0.5204], ["Sn", 0.5865, 0.879, 0.6603], ["La", 0.081, 0.1484, 0.1828], ["O", 0.8609, 0.6087, 0.7688], ["O", 0.5108, 0.2182, 0.4734], ["La", 0.5672, 0.5795, 0.1876], ["Sn", 0.9938, 0.0656, 0.7471], ["Sn", 0.127, 0.3966, 0.4252], ["Sn", 0.2956, 0.9346, 0.5065], ["O", 0.7121, 0.0016, 0.6711], ["O", 0.2175, 0.8183, 0.5974], ["O", 0.9809, 0.1534, 0.8913], ["O", 0.3142, 0.1266, 0.8704]]}, "structure_after_r2scan": {"lattice_angstrom": [[11.709, 0.026, -0.135], [0.026, 11.834, 0.086], [-0.135, 0.086, 11.941]], "sites_fractional": [["O", 0.4992, 0.7366, 0.6948], ["Sn", 0.8745, 0.8341, 0.0865], ["O", 0.6854, 0.1952, 0.2352], ["Sn", 0.8806, 0.3945, 0.1392], ["Sn", 0.0173, 0.9076, 0.3154], ["O", 0.8047, 0.4945, 0.2583], ["O", 0.9971, 0.5273, 0.1571], ["Sn", 0.7239, 0.9729, 0.8673], ["La", 0.0041, 0.5661, 0.9132], ["O", 0.752, 0.3794, 0.8016], ["O", 0.0884, 0.1914, 0.6701], ["O", 0.7017, 0.7982, 0.7929], ["O", 0.1778, 0.2085, 0.363], ["O", 0.6096, 0.9069, 0.2813], ["Sn", 0.0897, 0.1197, 0.4974], ["O", 0.3737, 0.0239, 0.3706], ["O", 0.004, 0.2773, 0.4825], ["Sn", 0.7579, 0.4831, 0.4255], ["O", 0.7386, 0.3055, 0.4295], ["O", 0.8838, 0.9476, 0.8119], ["O", 0.191, 0.8313, 0.9805], ["Sn", 0.1966, 0.7832, 0.1392], ["O", 0.0178, 0.7494, 0.1598], ["Sn", 0.4474, 0.8818, 0.3024], ["O", 0.036, 0.7465, 0.3741], ["O", 0.5075, 0.1873, 0.7252], ["Sn", 0.8573, 0.2582, 0.869], ["La", 0.4679, 0.6227, 0.516], ["O", 0.5716, 0.6867, 0.3466], ["Sn", 0.8222, 0.9412, 0.5414], ["O", 0.1262, 0.969, 0.7875], ["La", 0.672, 0.1982, 0.6112], ["Sn", 0.4052, 0.3185, 0.1078], ["O", 0.7546, 0.088, 0.4683], ["O", 0.6203, 0.5485, 0.7978], ["Sn", 0.4457, 0.326, 0.7975], ["O", 0.0311, 0.3277, 0.0811], ["O", 0.5605, 0.9574, 0.8173], ["O", 0.3968, 0.8086, 0.4451], ["O", 0.2405, 0.2947, 0.1183], ["Sn", 0.9392, 0.6319, 0.2812], ["O", 0.408, 0.4902, 0.1145], ["Sn", 0.7119, 0.7863, 0.3536], ["O", 0.3691, 0.3732, 0.9408], ["Sn", 0.5835, 0.2891, 0.336], ["O", 0.6557, 0.5359, 0.5544], ["Sn", 0.2751, 0.4522, 0.652], ["Sn", 0.7488, 0.5116, 0.6919], ["O", 0.6307, 0.6246, 0.9986], ["O", 0.7979, 0.7339, 0.207], ["O", 0.2668, 0.1029, 0.5496], ["O", 0.9085, 0.7475, 0.9472], ["Sn", 0.8275, 0.1748, 0.346], ["Sn", 0.2242, 0.9857, 0.9237], ["O", 0.9876, 0.3721, 0.8131], ["O", 0.6351, 0.3929, 0.104], ["O", 0.2809, 0.3521, 0.4992], ["O", 0.2069, 0.4548, 0.2953], ["O", 0.0564, 0.7064, 0.7683], ["Sn", 0.3205, 0.5436, 0.9645], ["O", 0.7365, 0.9109, 0.0192], ["O", 0.5908, 0.4563, 0.35], ["O", 0.2169, 0.6204, 0.0891], ["O", 0.9209, 0.2758, 0.2556], ["O", 0.4139, 0.6783, 0.9169], ["O", 0.7177, 0.1393, 0.9], ["O", 0.8509, 0.8877, 0.3849], ["O", 0.4938, 0.1791, 0.0749], ["O", 0.9643, 0.0292, 0.5856], ["Sn", 0.5685, 0.6979, 0.8539], ["Sn", 0.6751, 0.4658, 0.9442], ["Sn", 0.4199, 0.0478, 0.7662], ["O", 0.8357, 0.4874, 0.9979], ["O", 0.1695, 0.094, 0.0283], ["O", 0.1626, 0.9223, 0.2256], ["O", 0.423, 0.2783, 0.2769], ["O", 0.3669, 0.7936, 0.1874], ["O", 0.8138, 0.6467, 0.4125], ["La", 0.2547, 0.7554, 0.7731], ["Sn", 0.6503, 0.2232, 0.0472], ["Sn", 0.8964, 0.7766, 0.7791], ["Sn", 0.9832, 0.3306, 0.6461], ["O", 0.3507, 0.9124, 0.8395], ["O", 0.1668, 0.4602, 0.9735], ["O", 0.5799, 0.3268, 0.9097], ["O", 0.4511, 0.4436, 0.6748], ["O", 0.9746, 0.0825, 0.3569], ["O", 0.8507, 0.4319, 0.5828], ["O", 0.2593, 0.5536, 0.7999], ["O", 0.8611, 0.2052, 0.7026], ["O", 0.1022, 0.4498, 0.602], ["O", 0.814, 0.2687, 0.0349], ["O", 0.278, 0.596, 0.5632], ["Sn", 0.1519, 0.448, 0.1414], ["La", 0.0684, 0.6744, 0.5521], ["La", 0.1672, 0.2677, 0.9067], ["Sn", 0.3436, 0.2015, 0.4249], ["O", 0.2795, 0.3128, 0.746], ["O", 0.0083, 0.5221, 0.4052], ["O", 0.1312, 0.9629, 0.4411], ["O", 0.4436, 0.9697, 0.6172], ["O", 0.8986, 0.8043, 0.6147], ["O", 0.9334, 0.9676, 0.171], ["O", 0.6725, 0.8394, 0.5189], ["Sn", 0.5877, 0.8778, 0.6578], ["La", 0.0824, 0.1476, 0.181], ["O", 0.8591, 0.6085, 0.764], ["O", 0.5121, 0.2197, 0.4726], ["La", 0.5769, 0.5805, 0.1859], ["Sn", 0.9951, 0.0663, 0.7479], ["Sn", 0.1248, 0.393, 0.4242], ["Sn", 0.2951, 0.9345, 0.5058], ["O", 0.7116, 0.002, 0.6671], ["O", 0.2156, 0.8192, 0.5974], ["O", 0.985, 0.1498, 0.894], ["O", 0.3212, 0.1285, 0.8695]]}, "run_times": ["r²SCAN and HSE06 on the channel's crystal in our DFT code (8 atoms): 8 s on 16 vCPUs (Intel Xeon).", "melt, quench and vibrations of the glass with PET-MAD, 6 runs (116 atoms): 1,493 to 1,889 s each on 4 vCPUs (AMD EPYC, Intel Xeon).", "r²SCAN relaxation of the glass in our DFT code, 6 runs (116 atoms): 153 to 797 s each on 16 vCPUs (AMD EPYC, Intel Xeon).", "levels of the glass in our DFT code, once with HSE06 and twice with dielectric-dependent PBE0, 6 runs (116 atoms): 384 to 1,039 s each on 16 vCPUs (AMD EPYC, Intel Xeon).", "melt and quench of the insulator on the channel with PET-MAD, 10 runs (267 atoms): 679 to 1,746 s each on 16 vCPUs (AMD EPYC, Intel Xeon).", "r²SCAN relaxation of the stack in our DFT code, 10 runs (363 atoms): 185 to 957 s each on 16 vCPUs (AMD EPYC, Intel Xeon)."]}